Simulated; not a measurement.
{"formula": "UHfSe4", "space_group": "C2/m", "property": "one free layer's structure and bands, and the energy to peel it off the crystal", "method": {"name": "r²SCAN+rVV10", "program": "dft", "known_error": "Layers with moments or a Hubbard U are all but untested against measurement, and in our tests of r²SCAN+rVV10 on others its exfoliation energies lay within the wide scatter of measurements for three crystals and 35% under the one measurement for a fourth, and of gapless layers only graphene has been compared, whose work function it put 0.3 eV too low."}, "notes": ["The layer's values leave out spin–orbit coupling.", "The free layer keeps the order of spins that it has within the crystal, and no other was tried.", "r²SCAN can give a metal moments that the real one lacks, so the layer's may be false, and so may the bands that it has with them.", "With f moments and little or no gap, the free layer can settle with other f orbitals filled than the crystal has, which isn't checked directly, and which probably made an exfoliation energy about 75% too large in one test.", "The shortest contact between the crystal's layers is Se–Se.", "The layer was relaxed with about 14 Å of vacuum between its images, keeping its symmetry, and wasn't tested for distortions or unstable vibrations. Its cell is converged to about 0.3% by its stress, with any steps made between relaxations in fixed cells.", "The space group and the ground state are the bulk crystal's, as are the sizes of the errors in the later notes, though their warnings about the method hold for the layer too.", "The remaining notes are on the crystal's structure and ground state.", "A partly filled 5f shell has several states in r²SCAN, and a calculation can end in one that is up to 0.1 eV per atom above the lowest, with another gap and another ranking of the magnetic orders.", "The ground state's moments on uranium are the spins alone, without the orbital moments that spin–orbit coupling brings. The real moments on uranium, and their order, may be quite different, or they may vanish.", "r²SCAN puts the filled 5f levels of uranium too high and the empty ones too low, which can close a gap, and then makes its magnetic order unreliable.", "r²SCAN+rVV10 can give a metal moments that are too large, or that the real one lacks, and can choose the wrong order."], "caution": "The crystal's structure or ground state is in some doubt; see the notes after the results.", "structure": {"free_layer": {"layer_group_in_its_standard_setting": "p2/m11", "cell": {"a": 3.946, "b": 6.855, "gamma": 90.0}, "columns": ["element", "x", "y", "height_Å", "moment_within_its_sphere_μB"], "atoms": [["U", 0.0, 0.0, 0.0, 1.98], ["Hf", 0.5, 0.5, 0.0, 0.02], ["Se", 0.5, 0.8147, -1.555, -0.07], ["Se", 0.0, 0.3469, -1.52, -0.04], ["Se", 0.0, 0.6531, 1.52, -0.04], ["Se", 0.5, 0.1853, 1.555, -0.07]], "relaxed_in": "r²SCAN+rVV10"}, "bulk_crystal": {"cell": {"a": 14.089, "b": 3.946, "c": 6.855, "beta": 118.7}, "sites": [["U", "2a", 0, 0, 0], ["Hf", "2d", 0, 0.5, 0.5], ["Se", "4i", 0.1232, 0, 0.7748], ["Se", "4i", 0.3745, 0, 0.6906]], "relaxed_in": "r²SCAN+rVV10", "starting_structure": "a calculated one from the Alexandria database"}}, "values": {"exfoliation_energy_meV_per_Å2": 17.2, "exfoliation_energy_meV_per_atom": 77, "layer_band_gap_eV": 0.0, "layer_states_at_fermi_level_per_eV_per_atom": 0.39, "layer_gap_of_one_spin_eV": 2.0, "layer_work_function_eV": 5.22, "layer_magnetic_order": "ferromagnetic", "layer_net_moment_μB_per_formula_unit": 2.0, "layer_thickness_between_outermost_nuclei_Å": 3.11, "layer_strain_when_freed_percent": 0.0, "layer_spacing_in_the_crystal_Å": 6.18, "shortest_contact_between_layers_Å": 3.77}, "ground_state": {"method": "r²SCAN+rVV10", "program": "dft", "energy_above_hull_meV_per_atom": 58, "magnetic_order": "ferromagnetic", "kind_of_order_is_decided_in_this_method": false}, "notes_on_the_results": {"notes": ["The layer is a half-metal, whose Fermi level lies in the gap of one spin.", "The remaining notes are on the crystal's structure and ground state.", "The magnetic order is undecided, since the lowest states are too close to rank with confidence."]}, "run_times": {"this_property": ["r²SCAN+rVV10 single point, 9 runs (6 atoms, spin-polarised): from 25 s (112 k-points, cell with vacuum) to 2.6 min (1,232 k-points) on 16 vCPUs (Intel Xeon), summing to 15 min.", "r²SCAN+rVV10 relaxation in a fixed cell, 3 runs (6 atoms, 112 k-points, spin-polarised, cell with vacuum, 4 steps): 28 to 58 s each on 16 vCPUs (Intel Xeon), summing to 2.1 min.", "r²SCAN+rVV10 single point with band energies, 2 runs (6 atoms, 112 k-points, spin-polarised, cell with vacuum): 20 s (bands at 20 k-points) and 64 s (bands at 148 k-points) on 16 vCPUs.", "Together these used 4.9 vCPU-hours."]}}